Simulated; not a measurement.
{"formula": "BaAu2SnS4", "space_group": "C222_1", "property": "point defect", "of": {"defect": "Sn vacancy"}, "method": {"name": "r²SCAN+rVV10 supercell at one k-point, searched from several starting structures in PBEsol, corrected for its size, and set against HSE06's band edges", "program": "VASP 6.6.1, with our DFT code for the band edges and the permittivity, and pydefect 0.10.1 for the correction", "known_error": "This sort of defect wasn't checked systematically, but donors' levels deeper than 0.1 eV were 0.4 eV from measured ones on average, and anion vacancies' 0.6 eV; formation energies were 0.5 eV off for Schottky and Frenkel pairs, nearly all in halides, and a like calculation of neutral oxygen vacancies was 0.8 eV off."}, "notes": ["Charges from +2 to −4 were calculated, in a supercell of 48 atoms whose images lie 11.0 Å apart. There, at one mean-value k-point, away from Γ, VASP relaxed 51 defect structures with PBEsol, and then, with r²SCAN+rVV10, the best at each charge that the defect held. A relaxation stops, often at its first step in the second functional, once it is predicted to gain under 4 meV more in the first or 8 meV in the second, and that gain is counted. One that runs out of steps may have up to 50 meV left. The size correction (after Kumagai and Oba) uses a static permittivity of 9.9 to 13.0 by axis."], "caution": "Some of these results are doubtful; see the notes after them.", "values": {"host_band_gap_eV": 1.48, "stable_charges": null, "transition_levels": [{"charges": "-1/-2", "above_valence_band_eV": null, "below_conduction_band_eV": null}, {"charges": "-2/-4", "above_valence_band_eV": 1.38, "below_conduction_band_eV": 0.1}], "formation_energy_with_fermi_level_at_valence_band_top_eV": {"0": 1.82, "-1": null, "-2": 3.36, "-4": 6.12}, "formation_energy_with_fermi_level_in_mid_gap_eV": null, "growth_for_these_energies": {"favours_the_defect": "most", "chemical_potentials_from_elements_at_0_K_eV": {"Sn": -1.55}, "in_equilibrium_with": ["solid AuS from our own calculations", "solid BaAu₂S₂", "solid Ba₂SnS₅ (structure by analogy)"]}, "opposite_growth": {"chemical_potentials_from_elements_at_0_K_eV": {"Sn": -1.04}, "in_equilibrium_with": ["elemental Au", "solid BaSnS₃ from the Materials Project", "solid SnS₂ from the Materials Project"], "adds_to_formation_energy_eV": 0.51}}, "structure": {"cell": {"a": 6.709, "b": 10.991, "c": 10.955}, "sites": [["Ba", "4b", 0, 0.2201, 0.25], ["Au", "8c", 0.003, 0.0932, 0.5971], ["Sn", "4a", 0.499, 0, 0], ["S", "8c", 0.2152, 0.3222, 0.0055], ["S", "8c", 0.2137, 0.4885, 0.3202]], "relaxed_in": "r²SCAN+rVV10", "starting_structure": "a calculated one from the Open Quantum Materials Database"}, "ground_state": {"method": "r²SCAN+rVV10", "program": "our DFT code", "energy_above_hull_meV_per_atom": 0, "magnetic_order": "none"}, "notes_on_the_results": {"notes": ["Aligned by the mean electrostatic potential, HSE06's valence-band top lies 0.28 eV below r²SCAN+rVV10's, and its conduction-band bottom 0.22 eV above r²SCAN+rVV10's, whose gap is 0.98 eV with the supercell's settings. These values leave out spin–orbit coupling, which narrows the ground state's gap by 0.08 eV. Unless it is said below, a deep level stays put while those edges move, so its depth changes by that edge's shift.", "The level (−1/−2) isn't settled: at a charge of −1, its hole might trap itself in so polar a crystal, and no distortion that would trap it was calculated. Whatever that state's energy, the charges 0 and −2 cross 0.77 eV above the valence-band top and 0.71 eV below the conduction-band bottom. The level (−2/−4) takes more than one electron at once (negative U), and there the charge −3 lies 0.13 eV higher with its hole self-trapped (and its self-interaction taken out). It isn't known whether the defect can turn positive.", "At a charge of −4, its 4 nearest S (at first 2.44 Å away) move by up to 0.9 Å outwards and 0.2 Å inwards. At a charge of −2, one S atom nearby moves 1.3 Å towards the site, and then has 1 S at 2.12 Å and 1 Au at 2.33 Å, while 2 other S atoms move 0.8 to 1.0 Å. At a charge of 0, one S atom nearby moves 2.0 Å, into the empty site, and then has 2 S at 2.10 to 2.17 Å and 1 Au at 2.38 Å, while one other S atom moves 1.0 Å away from the site.", "At a charge of +2 it or the atoms near it can rearrange, but the best such structure that was found misses being stable by 0.34 eV where it comes nearest: one S atom nearby moves 2.3 Å, into the empty site, and then has 3 S at 2.10 Å.", "The following capture's numbers are only for information, and aren't settled, since one of its two states is never stable. At a charge of −3 the defect can capture an electron from the conduction-band bottom, which frees 0.23 eV. The atoms then move, by 5.0 amu^½ Å in mass-weighted distance, and give 0.39 eV to phonons, which is more than that, so it gives off no light. Of that relaxation, 0.20 eV is the correction for the cell's size, mostly for the ions' polarisation beyond it. The motion and its forces are only those within the cell. By the forces that set off that motion, the phonons' mean energy is 20 meV, and so the Huang–Rhys factor is 19. The two states' parabolas cross 0.02 eV up, which is the classical barrier to capture without light. Any error in HSE06's gap passes into these energies. This capture is at the level (−3/−4), 1.25 eV above the valence-band top and 0.23 eV below the conduction-band bottom. That isn't among the levels above, since the state at a charge of −3 misses being stable by 0.13 eV where it comes nearest. In that state the hole traps itself. 30% of its orbital is on one Au, with 31% in all on two S and 7% on another Au nearby. The first Au's 3 bonds to S, of 2.39 to 2.63 Å, shorten by between 0.01 and 0.07 Å.", "At a charge of 0 and −2 at least one starting structure didn't settle, or rearranged the whole cell, and is left out. At a charge of −2 or above, the vacancy's holes can bond the anions around it in many ways. So further starting structures brought those anions together, or moved one towards the empty site. The most promising new structures, if any, were also relaxed in r²SCAN+rVV10, and count where it finds them clearly lower. A still lower one isn't ruled out. That near the conduction-band bottom, and at so high a charge, (−2/−4) may not lie in the gap at all, given the error of the correction for the cell's size.", "These further numbers aren't settled. A state at a charge of −1 isn't counted, since this method can't put a further, loosely held hole on the same footing as the trapped first one. If it is counted, then by r²SCAN+rVV10's own states, at +2, +1, 0, −1, −2, −3 and −4, without the trapped one, (0/−1) lies 0.73 eV above the valence-band top, and (−1/−2) lies 0.66 eV below the conduction-band bottom. The formation energy in mid-gap is then 1.81 eV, under the conditions of growth that favour the defect most.", "Whether a charge more positive than −1 is stable isn't known, since that turns on an energy that this method can't give.", "These numbers aren't settled, and are only for information. The charges that came out stable are 0, −2 and −4. With the Fermi level at the valence-band top, the formation energy came out at 2.17 eV at a charge of +2 and 3.16 eV or less at −1. A bound isn't a run's energy, but that of the next charge with a weakly bound carrier added. Counted from the valence-band top, the runs put the level (0/−2) at 0.77 eV. In mid-gap the formation energy came out at 1.82 eV.", "With the Fermi level at the valence-band top, the formation energy is 4.88 eV at a charge of −3. By these runs that charge is never stable.", "The size correction reaches 3.2 eV, so the energy at a charge of −4 is less sure. The level (−2/−4) lies inside r²SCAN's own conduction band, and would leave the gap if it moved with that edge to HSE06's. At a charge of 0 it has in effect become S on Sn's site beside a vacancy of S. No barrier to that change was calculated, so a plain vacancy may persist, with other levels. Only the nearest neighbours are listed, so longer bonds may be left out.", "The remaining notes are on the crystal's structure and ground state.", "At its size, the gap in r²SCAN+rVV10 is typically 20 to 40% too narrow, by our tests, and can be under half the real one."]}, "run_times": {"this_property": ["Our DFT code, r²SCAN single point, 2 runs (16 atoms): 16 s (32 k-points) and 35 s (108 k-points) on 4 vCPUs (AMD EPYC).", "Our DFT code, r²SCAN single point with band energies (16 atoms, 32 k-points, bands at 54 k-points): 18 s on 16 vCPUs (AMD EPYC).", "Our DFT code, r²SCAN single point with band energies, 2 runs (16 atoms): 30 s (63 k-points, bands at 4 k-points) and 47 s (32 k-points, bands at 8 k-points) on 4 vCPUs.", "Our DFT code, HSE06 single point with band energies (16 atoms, 63 k-points, bands at 1 k-point): 1.9 min on 32 vCPUs (AMD EPYC).", "Our DFT code, r²SCAN DFPT Γ-point phonons, permittivity and Born charges with their ground state (16 atoms, 75 k-points, further k-points of its own for the field's response): 2.8 min on 16 vCPUs (AMD EPYC).", "pydefect, finite-size charge corrections, 56 runs: 2 to 5 s each on 4 vCPUs (AMD EPYC), summing to 2.1 min.", "Its runs, timed or not, include those on the perfect crystal, and any on an element, but not those behind its hull of competing phases."]}}